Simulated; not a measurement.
{"formula": "Zn8TeSe7", "space_group": "F-43m", "property": "infrared spectrum", "method": {"name": "r²SCAN, from the harmonic vibrations at Γ and the Born charges", "program": "dft", "known_error": "In our tests of r²SCAN on 200 measured infrared and Raman lines of 41 crystals, half of the frequencies were within 1.6% and nine in ten within 7%, soft ones worst, but no intensity was compared with a measurement."}, "notes": ["By symmetry, the optical modes are 3A1 + 3E, seen in Raman spectra alone; 8T2, seen in both Raman and infrared spectra; and 4T1, seen in neither.", "Only a few kinds of bond are examined in naming a mode's motion, so it may also stretch others.", "The lines are at their harmonic, transverse frequencies. Stability away from Γ wasn't calculated. Intensities are areas, averaged over directions and for a mole of the formula as it's written. A relative one has the largest as 100, and is null where symmetry forbids the line. Only the main shares of the kinetic energy are given.", "The values leave out spin–orbit coupling.", "The remaining notes are on the crystal's structure and ground state.", "The gap in r²SCAN is typically 20 to 30% too narrow, by our tests.", "With spin–orbit coupling a gap in r²SCAN is usually too narrow, so it needn't be nearer the real one than the gap without."], "structure": {"cell": {"a": 11.449}, "sites": [["Zn", "16e", 0.1299, 0.1299, 0.1299], ["Zn", "16e", 0.6247, 0.6247, 0.6247], ["Te", "4a", 0, 0, 0], ["Se", "4b", 0.5, 0.5, 0.5], ["Se", "24g", 0.5005, 0.25, 0.25]], "relaxed_in": "r²SCAN", "starting_structure": "an ordered model of a disordered alloy, made by putting other elements into a structure from the Materials Project or the Crystallography Open Database and relaxing it with the learned potential PET-OMat"}, "values": {"infrared_active_lines": 8, "strongest_line_cm-1": 196, "its_intensity_km_per_mol": 1766, "total_intensity_km_per_mol": 2736, "highest_polar_longitudinal_frequency_cm-1": 242, "lines": [{"frequency_cm-1": 51, "symmetry": "T2", "relative_intensity": 0, "raman_active": true, "kinetic_energy": "Zn 45%, Te 30%, Se 25%"}, {"frequency_cm-1": 54, "symmetry": "E", "relative_intensity": null, "raman_active": true, "kinetic_energy": "Zn 53%, Se 47%"}, {"frequency_cm-1": 54, "symmetry": "T1", "relative_intensity": null, "raman_active": false, "kinetic_energy": "Zn 53%, Se 47%"}, {"frequency_cm-1": 70, "symmetry": "T1", "relative_intensity": null, "raman_active": false, "kinetic_energy": "Zn 64%, Se 36%"}, {"frequency_cm-1": 70, "symmetry": "T2", "relative_intensity": 0, "raman_active": true, "kinetic_energy": "Zn 60%, Se 33%"}, {"frequency_cm-1": 166, "symmetry": "T2", "relative_intensity": 0, "raman_active": true, "kinetic_energy": "Zn 59%, Se 30%"}, {"frequency_cm-1": 174, "symmetry": "A1", "relative_intensity": null, "raman_active": true, "kinetic_energy": "Zn 63%, Se 37%"}, {"frequency_cm-1": 187, "symmetry": "T2", "relative_intensity": 2, "raman_active": true, "kinetic_energy": "Se 79%, Te 15%"}, {"frequency_cm-1": 191, "symmetry": "E", "relative_intensity": null, "raman_active": true, "kinetic_energy": "Zn 84%, Se 16%", "motion": "stretches Zn–Se"}, {"frequency_cm-1": 195, "symmetry": "T1", "relative_intensity": null, "raman_active": false, "kinetic_energy": "Se 59%, Zn 41%", "motion": "stretches Zn–Se"}, {"frequency_cm-1": 196, "symmetry": "T2", "relative_intensity": 100, "raman_active": true, "kinetic_energy": "Se 51%, Zn 49%", "motion": "stretches Zn–Se"}, {"frequency_cm-1": 198, "symmetry": "A1", "relative_intensity": null, "raman_active": true, "kinetic_energy": "Zn 90%"}, {"frequency_cm-1": 199, "symmetry": "T2", "relative_intensity": 3, "raman_active": true, "kinetic_energy": "Se 55%, Zn 41%", "motion": "stretches Zn–Se"}, {"frequency_cm-1": 203, "symmetry": "T2", "relative_intensity": 16, "raman_active": true, "kinetic_energy": "Zn 50%, Se 31%, Te 19%", "motion": "stretches Zn–Te and Zn–Se"}, {"frequency_cm-1": 203, "symmetry": "E", "relative_intensity": null, "raman_active": true, "kinetic_energy": "Zn 63%, Se 37%", "motion": "stretches Zn–Se"}, {"frequency_cm-1": 209, "symmetry": "A1", "relative_intensity": null, "raman_active": true, "kinetic_energy": "Se 53%, Zn 47%"}, {"frequency_cm-1": 209, "symmetry": "T2", "relative_intensity": 34, "raman_active": true, "kinetic_energy": "Se 50%, Zn 47%", "motion": "stretches Zn–Se"}, {"frequency_cm-1": 212, "symmetry": "T1", "relative_intensity": null, "raman_active": false, "kinetic_energy": "Se 58%, Zn 42%", "motion": "stretches Zn–Se"}]}, "ground_state": {"method": "r²SCAN", "program": "dft", "energy_above_hull_meV_per_atom": 13, "magnetic_order": "none"}, "notes_on_the_results": {"notes": ["The Born charges, as means over directions and each element's atoms, are 2.06 for Zn, −1.71 for Te and −2.11 for Se. A flat surface's strongest phonon polariton, at which the permittivity is −1, lies at 237 cm⁻¹."]}, "run_times": {"this_property": ["r²SCAN DFPT Γ-point phonons, permittivity and Born charges with their ground state (16 atoms, 4×4×4 k-mesh, further k-points of its own for the field's response): 81 s on 16 vCPUs (AMD EPYC)."]}}